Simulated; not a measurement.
{"formula": "C4H3CuI2N2", "space_group": "P2_1/c", "property": "band gap under pressure", "method": {"name": "r²SCAN+rVV10, from cells of slightly less and more volume with the shape and atoms relaxed, at 0 K", "program": "dft", "known_error": "In our tests of r²SCAN on nine mostly stiff crystals without moments, the gap's dE/d ln V was on average 1.0 eV from the measured one and its dE/dP 7 meV per GPa, though a soft crystal's error per GPa can be many times that."}, "notes": ["Its molecules, chains or layers are only weakly bound to one another, so the modulus, and any slope per GPa, is rough.", "The slopes leave out spin–orbit coupling, which can change them.", "The remaining notes are on the crystal's structure and ground state.", "r²SCAN binds monovalent Cu in halides too weakly against divalent Cu and the metal, by 0.3 to 0.5 eV for each Cu atom in our tests against measurement. So it makes the real CuCl, CuBr and CuI unstable, and halides with less Cu too stable.", "r²SCAN+rVV10 puts Cu's and Ag's filled d levels too high, so such a compound's gap is typically 0.6 to 1.1 eV too narrow, and can close."], "caution": "Some of these results are doubtful; see the notes after them.", "values": {"gap_slope_with_pressure_meV_per_GPa": -49.0, "gap_slope_with_log_volume_eV": 0.81, "least_direct_gap_slope_with_log_volume_eV": -0.37, "hydrostatic_bulk_modulus_GPa": 16.5}, "structure": {"cell": {"a": 4.171, "b": 13.931, "c": 12.872, "beta": 93.82}, "sites": [["Cu", "4e", 0.0021, 0.1789, 0.1753], ["C", "4e", 0.1093, 0.6939, 0.6503], ["C", "4e", 0.1266, 0.6696, 0.547], ["C", "4e", 0.1131, 0.189, 0.5014], ["C", "4e", 0.134, 0.1647, 0.3976], ["N", "4e", 0.0157, 0.7279, 0.4689], ["N", "4e", 0.0224, 0.223, 0.3204], ["H", "4e", 0.2002, 0.6454, 0.711], ["H", "4e", 0.2304, 0.6019, 0.5251], ["H", "4e", 0.2406, 0.0974, 0.3753], ["I", "4e", 0.2793, 0.0922, 0.6182], ["I", "4e", 0.4991, 0.5575, 0.3287]], "relaxed_in": "r²SCAN+rVV10", "starting_structure": "a measured one from the Crystallography Open Database"}, "ground_state": {"method": "r²SCAN+rVV10", "program": "dft", "energy_above_hull_meV_per_atom": 284, "band_gap_eV": 0.99, "band_gap_with_spin_orbit_eV": 0.93, "magnetic_order": "none"}, "notes_on_the_results": {"notes": ["With 2% less and more volume (steps of 0.02 in ln V), and the shape and atoms relaxed, the pressure changes by +0.35 and −0.31 GPa, which is a bulk modulus of 16.5 GPa. Each 1% of volume changes a by 0.61%, b by 0.35% and c by 0.05%, and the angles too.", "The r²SCAN+rVV10 gap changes by −19 meV when squeezed and by +14 meV when stretched, so dE/d ln V is 0.81 eV and dE/dP is −49.0 meV per GPa.", "The least direct gap changes by +8 meV when squeezed and by −7 meV when stretched, so its dE/d ln V is −0.37 eV and its dE/dP is 22.4 meV per GPa.", "A slope of under 1 eV in the volume is within the method's error, so even its sign is unsure."]}, "run_times": {"this_property": ["r²SCAN+rVV10 relaxation in a fixed cell, 9 runs (48 atoms, 56 k-points): from 32 s (1 step) to 2.7 min (7 steps) on 16 vCPUs, summing to 15 min.", "r²SCAN+rVV10 single point with band energies, 3 runs (48 atoms): from 16 s (40 k-points, bands at 19 k-points) to 35 s (12 k-points, bands at 46 k-points) on 16 vCPUs, summing to 67 s.", "Together these used 4.3 vCPU-hours."]}}